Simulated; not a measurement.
{"formula": "V2CrPd6", "space_group": "Fmmm", "property": "altermagnetism and spin splitting", "method": {"name": "r²SCAN", "program": "dft", "known_error": "Its classing of a given order agreed with a second analysis for all 137 antiferromagnets in our tests, so it is as sure as the calculated order and structure."}, "notes": ["In the calculated order, spins are opposed in all of the Cr–V pairs at 2.74 Å and in all of the V–V pairs at 2.76 Å. The real crystal's pattern can be another.", "The remaining notes are on the crystal's structure and ground state.", "r²SCAN puts the magnetic metals Cr, Fe and Co too low in energy beside many of their compounds, so one that has been made can seem unstable, most of all where that element is among its competing phases.", "r²SCAN can give a metal moments that are too large, or that the real one lacks, and can choose the wrong order."], "values": {"is_altermagnet": false, "largest_spin_moment_within_a_sphere_μB": 3.05}, "structure": {"cell": {"a": 3.887, "b": 11.578, "c": 11.674}, "sites": [["V", "8i", 0, 0, 0.3341], ["Cr", "4a", 0, 0, 0], ["Pd", "8h", 0, 0.3389, 0], ["Pd", "16m", 0, 0.1599, 0.1673]], "relaxed_in": "r²SCAN", "starting_structure": "a calculated one from the Alexandria database"}, "ground_state": {"method": "r²SCAN", "program": "dft", "energy_above_hull_meV_per_atom": 15, "magnetic_order": "antiferromagnetic"}, "notes_on_the_results": {"notes": ["It isn't an altermagnet, since a translation takes one spin's atoms to the other's, which makes the two spins' bands the same at every k-point. None of the orders that were searched is one."]}}